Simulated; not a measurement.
{"material": "Mo(110) on Mo₂N(101) (anti-anatase structure)", "family": "metal films on conducting carbides and nitrides", "design": {"metal": "Mo(110)", "substrate": "Mo2N(101)"}, "interface": "Mo(110) on Mo₂N(101) (anti-anatase structure)", "metal_structure": "bcc", "model": "A clean film on a clean face, at 0 K. It is strained to a common cell with at least six of its atoms to a layer, and never to a smaller one or a multiple of that, even where the two lattices match, so it usually meets the face at many different sites. The work of adhesion is the work to part them, or twice the metal's surface energy if that is less. The contact angle follows from it by the Young–Dupré equation.", "method": "r²SCAN+rVV10 with PAW at 450 eV, in the DFT code. The learned potential PET-MAD searched for the face's reconstruction and the film's placing, and DFT relaxed the lowest that it found, with the ceramic's lower half held and the film's outer layers rigid. There is no dipole correction. Each material's crystal and surface energy, and an insulator's band edges, were calculated once beforehand, and aren't among this design's timed runs.", "check_against_measurements": {"summary": "The work of adhesion was compared with published wetting, mostly read at second hand (Samsonov 1980, Xiao 1996, Nicholas 1998, Frage 2002, and others). Nearly all is of liquid drops, whose works were divided by 0.78, the median ratio of the liquids' measured tensions to the calculated surface energies. Only six pairs on these crystals were scored, too few for a verdict. Changes between Ag, Cu, Co and Ni on TiN were 0.89 J/m² off, against 1.68 for predicting none. The one change of substrate was 2.7 J/m² off, against a single doubtful angle for Co on ZrN, so the least change is supported only for a change of metal. On TiN and TiC, Ag, Cu, Co and Sn came out 0.5 to 1.2 J/m² too high. Pairs that reacted in the laboratory or were disputed were left out, though some are allowed here, such as Co on TiC. The angle was not scored, and the height is unchecked. Those six are all on the rock salt structure. Two that were found later, Cu on Mo₂C and Ag on Ti₂SnC, were missed by 0.1 and 0.2 J/m². The second was calculated to wet fully, so its value is just twice silver's surface energy. The other structures are unchecked, as are films of Sb, Bi and compounds.", "properties": {"work of adhesion": {"bar": "missed, with an error in a change of 1.30 J/m² where at most 0.45 was allowed, on 4 independent changes where 8 were needed", "least_change_taken_as_resolved": "1.5 J/m²"}}}, "work_of_adhesion_J_per_m2": 4.67, "work_to_part_J_per_m2": 4.67, "work_to_part_before_sides_relax_J_per_m2": 5.52, "work_to_part_by_PET_MAD_J_per_m2": 4.02, "given_back_as_sides_relax_J_per_m2": {"film": 0.3, "ceramic": 0.54}, "contact_angle_degrees": 67, "metal_surface_energy_J_per_m2": 3.37, "ceramic_surface_energy_mean_of_both_faces_J_per_m2": 2.63, "first_layer_above_highest_ceramic_atom_angstrom": 1.44, "first_layer_to_nearest_ceramic_atom": {"Mo–Mo": {"least_angstrom": 2.44, "mean_angstrom": 2.64, "film_atoms": 8, "film_atoms_near_the_least": 7, "near_means_within_angstrom": 0.35}, "Mo–N": {"least_angstrom": 2.12, "mean_angstrom": 2.21, "film_atoms": 8, "film_atoms_near_the_least": 8, "near_means_within_angstrom": 0.35}}, "in_the_top_angstrom_of_a_cell_of_the_bare_face": "1 N and 1 Mo", "area_angstrom2": 57.2, "film_principal_strains": [0.0135, 0.0092], "angle_as_laid_between_film_shortest_in_plane_bond_and_face_shortest_repeat_degrees": 54.6, "k_mesh": [4, 4, 1], "crystals": ["Mo₂N is indexed in I41/amd, with a = 4.248 Å, c = 7.903 Å, as DFT relaxed it. It started from the Crystallography Open Database's entry 1541975, which PET-MAD relaxed first."], "structure_relaxed_by_PET_MAD": {"cell_angstrom": [[1.329, -7.678, 0.0], [6.781, 3.839, 0.0], [0.0, 0.0, 29.593]], "elements": ["Mo", "Mo", "Mo", "N", "N", "N", "N", "N", "N", "Mo", "Mo", "Mo", "Mo", "Mo", "Mo", "Mo", "Mo", "Mo", "Mo", "Mo", "Mo", "N", "N", "N", "N", "N", "N", "Mo", "Mo", "Mo", "Mo", "Mo", "Mo", "Mo", "Mo", "Mo", "Mo", "Mo", "Mo", "N", "N", "N", "N", "N", "N", "Mo", "Mo", "Mo", "Mo", "Mo", "Mo", "Mo", "Mo", "Mo", "Mo", "Mo", "Mo", "Mo", "Mo", "Mo", "Mo", "Mo", "Mo", "Mo", "Mo", "Mo", "Mo", "Mo", "Mo", "Mo", "Mo", "Mo", "Mo", "Mo", "Mo", "Mo", "Mo", "Mo", "Mo", "Mo", "Mo", "Mo", "Mo", "Mo", "Mo", "Mo"], "positions_angstrom": [[2.749, -3.659, 5.693], [4.566, 0.18, 5.693], [7.712, -3.659, 5.693], [3.659, -1.743, 5.5], [5.476, 2.096, 5.5], [1.841, -5.582, 5.5], [1.065, -2.866, 6.407], [2.883, 0.973, 6.407], [6.029, -2.866, 6.407], [2.019, -0.969, 6.519], [5.165, -4.809, 6.519], [6.982, -0.969, 6.519], [6.259, 1.728, 7.386], [2.624, -5.95, 7.386], [4.441, -2.111, 7.386], [2.132, -3.372, 8.244], [3.949, 0.467, 8.244], [7.096, -3.372, 8.244], [1.509, -0.724, 9.161], [4.655, -4.564, 9.161], [6.473, -0.724, 9.161], [0.487, -2.593, 9.241], [2.305, 1.246, 9.241], [5.451, -2.593, 9.241], [2.971, -3.756, 10.17], [4.788, 0.083, 10.17], [7.934, -3.756, 10.17], [3.792, -1.795, 10.222], [5.609, 2.044, 10.222], [1.974, -5.634, 10.222], [1.286, -2.956, 11.186], [3.085, 0.869, 11.188], [6.23, -2.938, 11.141], [0.888, -0.43, 11.987], [4.009, -4.245, 12.039], [5.817, -0.417, 12.042], [3.208, -1.529, 12.898], [5.052, 2.275, 12.808], [1.459, -5.346, 12.843], [2.349, -3.448, 13.016], [4.116, 0.376, 12.975], [7.279, -3.448, 12.814], [0.208, -1.652, 15.888], [4.163, -5.338, 15.965], [5.716, -1.748, 15.822], [0.656, -2.756, 14.005], [2.591, 1.267, 14.093], [5.694, -2.732, 13.921], [3.259, -3.79, 14.88], [4.92, -0.207, 14.813], [0.068, 0.022, 14.575], [2.266, -1.116, 15.366], [4.843, 2.382, 15.408], [0.895, -5.166, 15.32], [6.978, -6.74, 17.48], [5.436, -4.301, 17.588], [5.548, -9.575, 17.279], [9.618, -6.38, 17.415], [8.195, -3.888, 17.375], [6.872, -1.556, 17.654], [4.306, -7.108, 17.23], [9.545, -1.003, 17.486], [6.153, -8.187, 19.635], [4.859, -5.811, 19.643], [3.467, -3.386, 19.656], [8.915, -7.702, 19.698], [7.571, -5.309, 19.636], [6.197, -2.917, 19.715], [10.283, -4.837, 19.573], [8.956, -2.466, 19.66], [6.873, -6.761, 21.87], [5.527, -4.361, 21.87], [5.51, -9.64, 21.87], [9.582, -6.281, 21.87], [8.236, -3.881, 21.87], [6.89, -1.482, 21.87], [4.164, -7.241, 21.87], [9.599, -1.002, 21.87], [6.191, -8.2, 24.093], [4.845, -5.801, 24.093], [3.5, -3.402, 24.093], [8.9, -7.721, 24.093], [7.554, -5.321, 24.093], [6.209, -2.922, 24.093], [10.263, -4.841, 24.093], [8.918, -2.442, 24.093]]}, "structure_relaxed_by_DFT": {"cell_angstrom": [[1.329, -7.678, 0.0], [6.781, 3.839, 0.0], [0.0, 0.0, 29.593]], "elements": ["Mo", "Mo", "Mo", "N", "N", "N", "N", "N", "N", "Mo", "Mo", "Mo", "Mo", "Mo", "Mo", "Mo", "Mo", "Mo", "Mo", "Mo", "Mo", "N", "N", "N", "N", "N", "N", "Mo", "Mo", "Mo", "Mo", "Mo", "Mo", "Mo", "Mo", "Mo", "Mo", "Mo", "Mo", "N", "N", "N", "N", "N", "N", "Mo", "Mo", "Mo", "Mo", "Mo", "Mo", "Mo", "Mo", "Mo", "Mo", "Mo", "Mo", "Mo", "Mo", "Mo", "Mo", "Mo", "Mo", "Mo", "Mo", "Mo", "Mo", "Mo", "Mo", "Mo", "Mo", "Mo", "Mo", "Mo", "Mo", "Mo", "Mo", "Mo", "Mo", "Mo", "Mo", "Mo", "Mo", "Mo", "Mo", "Mo"], "positions_angstrom": [[2.749, -3.659, 5.693], [4.566, 0.18, 5.693], [7.712, -3.659, 5.693], [3.659, -1.743, 5.5], [5.476, 2.096, 5.5], [1.841, -5.582, 5.5], [1.065, -2.866, 6.407], [2.883, 0.973, 6.407], [6.029, -2.866, 6.407], [2.019, -0.969, 6.519], [5.165, -4.809, 6.519], [6.982, -0.969, 6.519], [6.259, 1.728, 7.386], [2.624, -5.95, 7.386], [4.441, -2.111, 7.386], [2.132, -3.372, 8.244], [3.949, 0.467, 8.244], [7.096, -3.372, 8.244], [1.509, -0.724, 9.161], [4.655, -4.564, 9.161], [6.473, -0.724, 9.161], [0.487, -2.593, 9.241], [2.305, 1.246, 9.241], [5.451, -2.593, 9.241], [2.971, -3.756, 10.17], [4.788, 0.083, 10.17], [7.934, -3.756, 10.17], [3.792, -1.795, 10.222], [5.609, 2.044, 10.222], [1.974, -5.634, 10.222], [1.304, -2.959, 11.159], [3.095, 0.852, 11.178], [6.257, -2.914, 11.131], [0.887, -0.437, 11.987], [4.011, -4.227, 12.046], [5.832, -0.408, 12.032], [3.234, -1.546, 12.906], [4.997, 2.313, 12.799], [1.433, -5.351, 12.849], [2.328, -3.469, 13.002], [4.126, 0.361, 12.968], [7.266, -3.465, 12.815], [0.195, -1.697, 15.865], [4.142, -5.323, 15.977], [5.645, -1.846, 15.771], [0.622, -2.742, 13.942], [2.584, 1.246, 14.068], [5.648, -2.767, 13.892], [3.213, -3.802, 14.853], [4.918, -0.229, 14.817], [0.056, 0.011, 14.587], [2.276, -1.147, 15.354], [4.824, 2.342, 15.377], [0.836, -5.159, 15.322], [6.921, -6.707, 17.492], [5.402, -4.244, 17.533], [5.484, -9.505, 17.282], [9.56, -6.372, 17.416], [8.186, -3.861, 17.293], [6.789, -1.516, 17.611], [4.202, -7.086, 17.214], [9.504, -0.954, 17.459], [6.109, -8.142, 19.611], [4.807, -5.762, 19.614], [3.435, -3.357, 19.632], [8.874, -7.667, 19.678], [7.523, -5.277, 19.623], [6.152, -2.884, 19.688], [10.228, -4.8, 19.543], [8.89, -2.42, 19.623], [6.827, -6.715, 21.83], [5.481, -4.315, 21.83], [5.464, -9.594, 21.83], [9.536, -6.235, 21.83], [8.19, -3.835, 21.83], [6.844, -1.436, 21.83], [4.118, -7.195, 21.83], [9.553, -0.956, 21.83], [6.145, -8.154, 24.053], [4.799, -5.755, 24.053], [3.454, -3.355, 24.053], [8.854, -7.674, 24.053], [7.508, -5.275, 24.053], [6.163, -2.875, 24.053], [10.217, -4.795, 24.053], [8.872, -2.396, 24.053]]}, "run_times": ["search of a film's placings with PET-MAD (86 atoms): 70 s on 16 vCPUs (AMD EPYC).", "r²SCAN+rVV10 relaxation of a slab, 5 runs (32 to 86 atoms): 30 to 578 s each on 16 vCPUs (AMD EPYC)."]}